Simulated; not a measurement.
{"fragment": "PH3", "formula": "PH3", "face": "NiAl(110)", "about": "Part of a network of reactions for the thermal atomic layer deposition of NiAl on itself. The slab was cut from the crystal at rev-vdW-DF2's lattice (a = 2.881 Å), and is 6.2 Å thick, with its lowest 50% of atoms held and Al and Ni outermost. In rev-vdW-DF2 it had the lowest surface energy of 8 endings of 5 low-index faces that aren't polar, each in its smallest cell, at chemical potentials midway between those of the film's equilibria with its two neighbouring solids. In rev-vdW-DF2's tests of this slab with Cl, CO and an adatom, a finer k-mesh than the energies' moved an energy of adsorption by up to 0.02 eV (1.2%), a wider cell (where the site was the same) by 0.01 eV (1.1%), and more held layers by 0.04 eV (2.9%), where the percentages are of those energies' mean size.", "method": "Plane-wave PAW DFT. rev-vdW-DF2 made the structures and vibrations, from starts that learned potentials proposed, and r²SCAN+rVV10, optB88-vdW and RPBE are single points on those structures. optB88-vdW is close kin to rev-vdW-DF2, so their agreement shows little, and RPBE has no dispersion, so it binds large fragments too weakly. A star marks what is adsorbed. Each fragment is alone in its cell on a clean face, where a film that grows is crowded and rough. Energies are electronic, with no zero-point energy unless they say so. The slab is Al32Ni32, with its lowest 32 atoms held, in a cell of 0.94 nm² by 22.5 Å, with a dipole correction. Its k-mesh is 2×2 shifted for structures and 3×3 for energies, which are extrapolated from a Gaussian smearing of 0.2 eV. Each energy had a search for lower electronic states. rev-vdW-DF2's also tested for a magnet, and the other methods have spin only where it found one. Free molecules and solids were relaxed in rev-vdW-DF2 too, in cells and meshes of their own, and each method has one cutoff for them and the slab. Atoms count as bonded within 1.22 times the sum of their covalent radii plus 0.1 Å, and hollows of different stacking aren't told apart. Wavenumbers are with the slab held still, so by the reduced mass the stretch of a bond to one of its atoms is too low, by up to about half where that atom is much the lighter.", "search": "The learned potential PET-MAD relaxed 32 starts, which were made by docking it at random sites. It then tried 16 changes to the lowest. Another learned potential relaxed 96 more starts. DFT relaxed 2 of the proposed structures.", "known_errors": ["Against 9 binding energies of H, O and small molecules on Ru, Rh and Ir, derived from measurements, the mean absolute error was 0.33 eV (29% of the mean size) in rev-vdW-DF2, 0.49 (43%) in r²SCAN+rVV10, 0.33 (29%) in optB88-vdW and 0.29 (25%) in RPBE. In rev-vdW-DF2, all of them were too strong. RPBE's error is mostly that of NH₃ and two alkanes, which it binds too weakly or not at all. In rev-vdW-DF2, 7 differences between them of over 0.2 eV (0.61 on average) were 25% off, and 100% had the right sign. So rev-vdW-DF2 missed our pass mark (0.2 eV and 25%, with differences under 50% off and 85% right in sign). Trends between faces are barely tested. No measured case had a halogen, a precursor or a large ligand, or was on Mo or a compound.", "A random 75 early fragments were searched again, about three times as hard and from another seed. In rev-vdW-DF2 that found a state over 0.1 eV lower (3% of a mean formation energy) in 6 of them, by at most 0.8 eV. The larger ones among them had had about 50 to 65 starts on PET-MAD, where later ones have 112."], "first_starts_that_became_something_else_on_PET-MAD": {"PH* + 2 H*": 1}, "adsorption_energy_eV": {"reaction": "PH3(g) → PH3*", "rev-vdW-DF2": -0.93, "r²SCAN+rVV10": -1.12, "optB88-vdW": -0.89, "RPBE": -0.46, "range": "0.66 eV, 78% of their mean size (0.23 eV without RPBE)", "signs": "agree"}, "desorption": {"about": "Whole, by detailed balance with an ideal gas, assuming that every collision sticks with no barrier, on 15 sites a nm². It may react sooner. The adsorbate's atoms vibrate harmonically on a rigid slab, with imaginary modes and those under 50 cm⁻¹ raised to that, which understates the entropy of what is loosely bound.", "°C": [200, 300, 400], "rev-vdW-DF2_zero_point_change_on_adsorbing_eV": 0.09, "free_energy_of_adsorption_at_10_Pa_eV": {"rev-vdW-DF2": [0.23, 0.45, 0.67], "r²SCAN+rVV10": [0.03, 0.26, 0.48], "optB88-vdW": [0.27, 0.5, 0.72], "RPBE": [0.7, 0.92, 1.15]}, "log10_rate_constant_per_s": {"rev-vdW-DF2": [6.6, 8.1, 9.1], "r²SCAN+rVV10": [4.5, 6.4, 7.6], "optB88-vdW": [7.0, 8.5, 9.4], "RPBE": [11.6, 12.2, 12.6], "range": [7.1, 5.8, 5.0], "range_without_RPBE": [2.5, 2.1, 1.8]}}, "in_rev-vdW-DF2": {"bonded": "P to 1 Ni", "bonds_to_the_slab_Å": {"P1–Ni(s)": [2.18]}, "own_bonds_Å": {"P1–H2": 1.43, "P1–H3": 1.43, "P1–H4": 1.43}, "bader_charge_e": 0.09, "bader_charges_e": {"P1": 1.45, "H2": -0.45, "H3": -0.45, "H4": -0.46}, "work_function_eV": {"clean": 4.89, "with_it": 4.27}, "d_band_centre_of_the_bonded_atoms_when_clean_eV": -1.53, "largest_move_of_a_slab_atom_Å": 0.22, "wavenumbers_cm-1": "56 80 82 260 497 511 1004 1072 1073 2292 2302 2305", "poses_and_their_eV_above_it_on_the_structures_mesh": [["P to 1 Ni", 0.0], ["P to 2 Al and 2 Ni; H to 1 Ni", 0.24]], "structure_Å": "P1 0.00 0.00 2.22; H2 -1.10 -0.53 2.96; H3 1.02 -0.72 2.91; H4 0.13 1.22 2.95; Ni(s) -0.03 0.02 0.04"}, "run_times": ["a search for a fragment's poses with the learned potential PET-MAD (68 atoms): 126 s on 16 vCPUs (AMD EPYC).", "relaxations with a learned potential, and not DFT (68 atoms): 9 s on one shared H100.", "rev-vdW-DF2 relaxation of a slab, 3 runs (64 to 68 atoms): 23 to 54 s each on 16 vCPUs (AMD EPYC).", "rev-vdW-DF2 single point on a slab, with a search for lower electronic states, 3 runs (64 to 68 atoms): 11 to 231 s each on 16 vCPUs (AMD EPYC).", "r²SCAN+rVV10 single point on a slab, with a search for lower electronic states, 2 runs (64 to 68 atoms): 71 to 130 s each on 16 vCPUs (AMD EPYC).", "optB88-vdW single point on a slab, with a search for lower electronic states, 2 runs (64 to 68 atoms): 18 to 37 s each on 16 vCPUs (AMD EPYC).", "RPBE single point on a slab, with a search for lower electronic states, 2 runs (64 to 68 atoms): 17 to 21 s each on 16 vCPUs (AMD EPYC).", "rev-vdW-DF2 force constants of an adsorbate by finite differences in the DFT code (68 atoms): 312 s on 16 vCPUs (AMD EPYC)."]}